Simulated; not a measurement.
{"formula": "Ca2Mg5Si8O22(OH)2", "space_group": "C2/m", "property": "the electronic and static permittivities, Born charges and optical vibrations at Γ", "method": {"name": "the dielectric response, starting from the crystal as relaxed in B3LYP", "program": "our DFT code", "run_in": "B3LYP", "as_run": ["Our DFT code calculated the response to a field and the vibrations at Γ by perturbation theory in B3LYP, for the relaxed crystal. The force constants come from a coarser k-mesh than usual, and are corrected by the change that r²SCAN shows between the two."], "by_quantity": ["birefringence: B3LYP, of the electrons alone, at long wavelengths; in size", "refractive index: B3LYP, of the electrons alone, at long wavelengths"], "in_general": "Perturbation theory gives the electronic permittivity and, except in most magnets, the Born charges. Where it can't take the ground state's functional, another stands in. Harmonic vibrations give the ions' part. Against measurements, r²SCAN's electronic permittivity was typically 5% off (HSE06's 2%), at worst 31% high or 66% low, and the top frequency 3%. Across 120 crystals, r²SCAN's static permittivity was typically 4% off below 20, and 21% above. Our DFT code gives the electrons' response and force constants. A repeat uses VASP. Our own scripts take slopes where runs give only forces or Berry phases, impose symmetry and sum rules, find the modes, and apply Gonze and Lee's formulas."}, "notes": ["Our DFT code calculated the response to a field and the vibrations at Γ by perturbation theory in B3LYP, for the relaxed crystal. The force constants come from a coarser k-mesh than usual, and are corrected by the change that r²SCAN shows between the two."], "structure": {"cell": {"a": 9.978, "b": 18.173, "c": 5.325, "beta": 104.2}, "sites": [["Ca", "4g", 0, 0.2776, 0], ["Mg", "2c", 0, 0, 0.5], ["Mg", "4g", 0, 0.0883, 0], ["Mg", "4h", 0, 0.1778, 0.5], ["H", "4i", 0.2059, 0, 0.2617], ["Si", "8j", 0.2133, 0.3291, 0.6997], ["Si", "8j", 0.2239, 0.4158, 0.2083], ["O", "4i", 0.107, 0, 0.2138], ["O", "4i", 0.3303, 0, 0.7921], ["O", "8j", 0.11, 0.0868, 0.7166], ["O", "8j", 0.1192, 0.1724, 0.2229], ["O", "8j", 0.1324, 0.2538, 0.7045], ["O", "8j", 0.1591, 0.368, 0.4104], ["O", "8j", 0.1607, 0.3801, 0.921]], "relaxed_in": "B3LYP", "starting_structure": "a measured one from the Crystallography Open Database"}, "values": {"electronic_permittivity": 2.53, "static_permittivity": 6.7, "refractive_index": 1.591, "birefringence": 0.029, "lowest_optical_vibration_at_Γ_in_cm⁻¹": 68, "highest_vibration_at_Γ_without_the_longitudinal_shift_in_cm⁻¹": 3859, "highest_vibration_at_Γ_with_the_longitudinal_shift_in_cm⁻¹": 3860}, "notes_on_the_results": {"notes": ["Electronic permittivity ε∞, with the ions held: 2.53 along b, and from 2.49 to 2.58 in the plane of a and c, with a mean of 2.53. Well below the gap and above the vibrations, the mean gives a refractive index of 1.591, and the birefringence is 0.029.", "Born charges in e, as means over directions, with their range over an element's sites: Ca +2.39, Mg +2.04 to +2.12, H +0.37, Si +3.15 to +3.27, O −1.80 to −1.37.", "Static permittivity, with the ions free and the cell held: 6.53 along b, and from 5.96 to 7.52 in the plane of a and c, with a mean of 6.67. Of the 4.14 that the ions add to the mean, 0.60 comes from the vibration at 453 cm⁻¹ (kinetic energy 66% O and 25% Si), 0.38 from that at 452 cm⁻¹ (63% O and 29% Si) and 0.35 from that at 119 cm⁻¹ (46% O and 46% Ca). The polar vibrations' mean frequency, weighted by what each adds and taken over inverse squares, is 248 cm⁻¹.", "Optical vibrations at Γ, without the longitudinal shift, run from 68 to 3859 cm⁻¹, and number 120. The lowest one's kinetic energy is 48% O, 27% Ca and 22% Si, and the highest one's 94% H. With the field that a long polar wave brings, the highest frequency in any direction is 3860 cm⁻¹."]}, "run_times": {"this_calculation": ["Our DFT code, B3LYP DFPT Γ-point phonons with their ground state (41 atoms, 12 k-points): 73 min on 32 vCPUs (Intel Xeon).", "Our DFT code, r²SCAN DFPT Γ-point phonons with their ground state, 2 runs (41 atoms): 45 s (12 k-points) and 1.8 min (20 k-points) on 16 vCPUs.", "Our DFT code, B3LYP single point (41 atoms, 9 k-points): 74 s on 16 vCPUs (AMD EPYC).", "Our DFT code, B3LYP DFPT permittivity and Born charges with their ground state (41 atoms, 9 k-points): 18 min on 16 vCPUs (Intel Xeon).", "Together these used 44 vCPU-hours."]}}